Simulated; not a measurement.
{"formula": "Ac3Cu2CmO8", "space_group": "P4mm", "property": "electric field gradients and quadrupole couplings", "method": {"name": "r²SCAN+U (U = 3 eV on Cu)", "program": "dft", "known_error": "In our tests on 74 crystals, none a known magnet or with a U, 83 quadrupole couplings lay typically 10% from the measured ones, but small ones can be far off, and in four salts with nearly degenerate d orbitals Fe's Mössbauer splittings were mostly 1.6 to 3 times too large."}, "notes": ["The gradients are for atoms at rest. Vzz is the tensor's principal value of largest size. A coupling is the size of eQVzz/h, for the isotope's tabulated quadrupole moment Q (Stone, IAEA, INDC(NDS)-0833, 2021). A site's number counts its element's sites in the structure's order.", "Spin–orbit coupling is left out, which can move the gradients at and beside Cm. In our tests it moved some heavy elements' by next to nothing, and Bi's in Bi₂Se₃ by over half.", "The gradients are those of the magnetic state, whose order, uneven filling of the orbitals or slight distortion can give a site a gradient or an asymmetry that the structure's symmetry forbids. Where it makes a site's atoms differ, the largest is given. An NQR line leaves out the hyperfine field of that order, which would split it.", "The remaining notes are on the crystal's structure and ground state.", "Nearly all the compounds of Cm from which the hull is built are copies of like elements' compounds, so a missing competing phase is likelier than usual.", "r²SCAN+U can choose the wrong magnetic order, or give one to a crystal that really has none."], "caution": "The crystal's structure or ground state is in some doubt; see the notes after the results.", "values": {"sites": {"Cu1": {"Vzz_1e21_V_per_m2": -6.67, "asymmetry": 0.0, "Vzz_axis": "along c", "isotope": "63Cu", "quadrupole_coupling_size_MHz": 35.5, "highest_NQR_line_MHz": 17.8}, "Cu2": {"Vzz_1e21_V_per_m2": -3.26, "asymmetry": 0.0, "Vzz_axis": "along c", "isotope": "63Cu", "quadrupole_coupling_size_MHz": 17.4, "highest_NQR_line_MHz": 8.68}, "Ac1": {"Vzz_1e21_V_per_m2": -17.8, "asymmetry": 0.0}, "Ac2": {"Vzz_1e21_V_per_m2": -14.5, "asymmetry": 0.0}, "Ac3": {"Vzz_1e21_V_per_m2": -14.1, "asymmetry": 0.01}, "Cm": {"Vzz_1e21_V_per_m2": null}, "O1": {"Vzz_1e21_V_per_m2": -1.86, "asymmetry": 0.52, "isotope": "17O", "quadrupole_coupling_size_MHz": 1.15, "highest_NQR_line_MHz": 0.33}, "O2": {"Vzz_1e21_V_per_m2": 12.9, "asymmetry": 0.34, "isotope": "17O", "quadrupole_coupling_size_MHz": 8.01, "highest_NQR_line_MHz": 2.35}, "O3": {"Vzz_1e21_V_per_m2": 1.38, "asymmetry": 0.08, "isotope": "17O", "quadrupole_coupling_size_MHz": 0.855, "highest_NQR_line_MHz": 0.256}, "O4": {"Vzz_1e21_V_per_m2": 12.0, "asymmetry": 0.19, "isotope": "17O", "quadrupole_coupling_size_MHz": 7.44, "highest_NQR_line_MHz": 2.22}}}, "structure": {"cell": {"a": 4.049, "c": 12.921}, "sites": [["Cu", "1a", 0, 0, 0], ["Cu", "1b", 0.5, 0.5, 0.4809], ["Ac", "1a", 0, 0, 0.3327], ["Ac", "1a", 0, 0, 0.6322], ["Ac", "1b", 0.5, 0.5, 0.8443], ["Cm", "1b", 0.5, 0.5, 0.1332], ["O", "2c", 0.5, 0, 0.2244], ["O", "2c", 0.5, 0, 0.4799], ["O", "2c", 0.5, 0, 0.738], ["O", "2c", 0.5, 0, 0.996]], "relaxed_in": "r²SCAN+U (U = 3 eV on Cu)", "starting_structure": "a guess, made by putting other elements into another crystal's structure, with its cell estimated from like compounds, by learned potentials and a fit to DFT's volumes"}, "ground_state": {"method": "r²SCAN+U", "program": "dft", "energy_above_hull_meV_per_atom": 36, "magnetic_order": "antiferromagnetic"}, "notes_on_the_results": {"notes": ["In 10²¹ V/m², Vzz comes out as +17.6 (asymmetry 0.01) at Cm. That isn't given as a value, since the f shell may be partly filled, and this calculation can't be relied on for which of its orbitals are filled.", "By Löwdin's projections, Cu1's d orbitals hold 9.37 electrons, and dxy + dx²−y² − (dxz + dyz)/2 − dz² is −0.51, with z along the axis of Vzz; Cu2's d orbitals hold 9.41 electrons, and dxy + dx²−y² − (dxz + dyz)/2 − dz² is −0.44, with z along the axis of Vzz. These counts move charge from anions to cations, so they compare only between sites with like neighbours, and to about 0.03 electron. A positive imbalance makes Vzz more positive, but uneven p orbitals, which aren't counted, often outweigh it.", "At Ac1, Ac2, Ac3, O1, O2, O3 and O4, a coarser mesh of k-points may change the gradient by up to a quarter, or by 0.04 × 10²¹ V/m² where it is small.", "We haven't compared a gradient at Ac1, Ac2 and Ac3 with measurement, so the known error doesn't cover it.", "The remaining notes are on the crystal's structure and ground state.", "The electrons with a U may settle in several states, and this is the lowest that a search found in this cell.", "The crystal comes out as a metal with its U, which suits insulators: a U favours moments, and an order of charges or orbitals that would open a gap can be missed.", "Spin–orbit coupling takes the ground state's density of states at the Fermi level from 0.20 to 0.32 per eV per atom."]}, "run_times": {"this_property": ["r²SCAN+U single point with electric field gradients, 2 runs (28 atoms, spin-polarised): 3.0 min (144 k-points) and 5.0 min (252 k-points) on 16 vCPUs (Intel Xeon).", "r²SCAN+U single point (28 atoms, 210 k-points, spin-polarised): 4.0 min on 16 vCPUs (Intel Xeon).", "Together these used 3.2 vCPU-hours."]}}